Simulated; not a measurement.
{"formula": "Sc4SnC2Se", "space_group": "P-6m2", "property": "relaxed structure and formation energy", "method": {"name": "r²SCAN", "program": "dft", "known_error": "On alloys and other crystals with few anions or none in our tests, it missed measured formation enthalpies by 0.05 eV per atom and volumes by 1.5% on average. Its competing phases and elements may have used any of our builds. Put on one zero, their energies agreed within 0.13 meV per atom in nine of ten, but about one magnetic run in fifty ended in another state."}, "notes": ["A learned potential took the relaxation's first steps, and DFT finished it. No distortion of lower symmetry was looked for, except any that an order of spins or orbitals brings, so the crystal may be unstable against one.", "The values with spin–orbit coupling rest on a further run, with no atom moved. All the others leave it out.", "The hull is built from a list of measured and predicted phases of these elements, in the same method. Most of those were relaxed by a learned potential and then loosely by DFT, which in a few left the potential's cell as it was.", "In our tests the cohesive energies of 22 transition metals missed by 0.4 eV per atom on average, and a compound carries its elements' errors in proportion.", "The states at the Fermi level are averaged over about 0.1 eV.", "A label such as Sc1 counts that element's sites, in the structure's order.", "Our list of phases has no other structure of this formula, so none was compared."], "structure": {"cell": {"a": 3.444, "c": 13.543}, "sites": [["Sc", "2g", 0, 0, 0.3615], ["Sc", "2h", "1/3", "2/3", 0.1832], ["Sn", "1a", 0, 0, 0], ["C", "2i", "2/3", "1/3", 0.2705], ["Se", "1d", "1/3", "2/3", 0.5]], "relaxed_in": "r²SCAN", "before_relaxation": {"source": "a calculated one from the Open Quantum Materials Database", "space_group": "P-6m2", "cell": {"a": 3.442, "c": 13.632}, "sites": [["Sc", "2g", 0, 0, 0.3612], ["Sc", "2h", "1/3", "2/3", 0.1835], ["Sn", "1a", 0, 0, 0], ["C", "2i", "2/3", "1/3", 0.2701], ["Se", "1d", "1/3", "2/3", 0.5]]}}, "values": {"formation_energy_eV_per_atom": -1.076, "energy_above_hull_meV_per_atom": 10, "cohesive_energy_eV_per_atom": 5.72, "band_gap_eV": 0.0, "states_at_fermi_level_per_eV_per_atom": 0.2, "unenhanced_sommerfeld_coefficient_mJ_per_K2_per_mol_of_atoms": 0.47, "density_g_per_cm3": 4.79, "volume_Å3_per_atom": 17.39, "magnetic_order": "none", "formation_energy_with_spin_orbit_eV_per_atom": -1.076, "band_gap_with_spin_orbit_eV": 0.0, "states_at_fermi_level_with_spin_orbit_per_eV_per_atom": 0.2, "dimensions_of_bonding": 3, "is_polar": false, "nearest_neighbours_Å": {"Sc–C": 2.31, "Sc–Se": 2.73, "Sc–Sn": 3.18}, "neighbours": {"Sc1": "3 C at 2.34 Å, 3 Se at 2.73 Å and 9 Sc (3 at 3.13 and 6 at 3.44 Å) [ScC₃Se₃ octahedron, angles 78 to 95°]", "Sc2": "3 C at 2.31 Å, 9 Sc (3 at 3.13 and 6 at 3.44 Å) and 3 Sn at 3.18 Å", "Sn": "6 Sc at 3.18 Å and 6 Sn at 3.44 Å [anticuboctahedron]", "C": "6 Sc (3 at 2.31 and 3 at 2.34 Å)", "Se": "6 Sc at 2.73 Å"}, "lowest_mixture_of_other_formulas": [{"formula": "Sc2CSe", "space_group": "P6_3/mmc", "share_of_atoms": 0.5, "formation_energy_eV_per_atom": -1.387, "structure_is_from": "OQMD"}, {"formula": "Sc2SnC", "space_group": "P6_3/mmc", "share_of_atoms": 0.5, "formation_energy_eV_per_atom": -0.786, "structure_is_from": "OQMD"}], "energy_above_that_mixture_meV_per_atom": 10}, "notes_on_the_results": {"notes": ["Through its 3 C and 3 Se, Sc1 shares a face with 1 Sc, edges with 9 Sc, and corners with 9 Sc (Sc–C/Se–Sc 137 to 179°). Through its 3 C, Sc2 shares edges with 3 Sc, and corners with 9 Sc (Sc–C–Sc 96 to 179°). That count leaves out Sn.", "The formation energy is relative to hcp Sc (ferromagnetic in r²SCAN, unlike the real metal; the moments lower that metal by about 40 meV per Sc atom), grey Sn, graphite and trigonal Se.", "No lower state came from starting with parallel spins."]}, "run_times": {"relaxation_and_ground_state": ["The learned potential PET-MAD, first guess at the structure, which DFT may not use (8 atoms): 12 s on 4 vCPUs (AMD EPYC).", "r²SCAN single point, 5 runs (8 atoms): from 8 s (300 k-points, light settings) to 20 s (784 k-points) on 4 vCPUs (AMD EPYC), summing to 61 s.", "r²SCAN relaxation (8 atoms, 363 k-points, 7 steps): 22 s on 4 vCPUs (AMD EPYC).", "r²SCAN single point with band energies (8 atoms, 432 k-points, bands at 144 k-points): 24 s on 4 vCPUs (AMD EPYC).", "r²SCAN single point with density of states (8 atoms, 243 k-points, 1,944-point k-mesh for the density of states): 21 s on 4 vCPUs (AMD EPYC).", "r²SCAN+SOC single point with density of states (8 atoms, 243 k-points, 1,944-point k-mesh for the density of states): 22 s on 16 vCPUs (AMD EPYC).", "Together these used 15 vCPU-minutes."]}}